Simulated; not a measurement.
{"formula": "Sr3Cu4Si4", "space_group": "Immm", "property": "Bader charges", "method": {"name": "r²SCAN, with Bader's analysis of the density", "program": "our DFT code", "known_error": "In our tests on over 100 crystals, our DFT code's and VASP's mean charges of an element differed by 0.01 e in the median, and by about 0.3 e at most, in perchlorates, where our DFT code's match a calculation with all the electrons."}, "notes": ["Sites are numbered by element in the order of the structure's list, and are given only where an element's atoms differ by 0.05 e or more.", "A Bader charge is not an oxidation state: in a salt it's usually smaller, and in an alloy it also counts how the atoms share the space.", "Our own script averages the atoms' charges, and gives any maximum of the density on a bond between two like atoms of a non-metal or metalloid to those atoms.", "Electrons between the atoms, as in an electride, count as an atom's unless the density has a maximum there."], "structure": {"cell": {"a": 4.201, "b": 4.368, "c": 23.906}, "sites": [["Sr", "2a", 0, 0, 0], ["Sr", "4j", 0.5, 0, 0.1503], ["Cu", "4i", 0, 0, 0.2493], ["Cu", "4j", 0.5, 0, 0.401], ["Si", "4i", 0, 0, 0.4501], ["Si", "4j", 0.5, 0, 0.2999]], "relaxed_in": "r²SCAN", "starting_structure": "a calculated one from the Alexandria database"}, "values": {"mean_charges_e": {"Sr": 1.37, "Cu": -0.39, "Si": -0.63}, "charges_of_unlike_sites_e": {"Cu1": -0.28, "Cu2": -0.5, "Si1": -0.78, "Si2": -0.48}, "mean_basin_volumes_Å3": {"Sr": 18.3, "Cu": 18.0, "Si": 23.1}}, "ground_state": {"method": "r²SCAN", "program": "our DFT code", "energy_above_hull_meV_per_atom": 42, "magnetic_order": "none"}, "run_times": {"this_property": ["Our DFT code, r²SCAN single point with Bader charges (11 atoms, 480 k-points): 14 s on 16 vCPUs (Intel Xeon)."]}}